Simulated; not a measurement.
{"formula": "C6H2Ag2N2O4", "space_group": "P4_3", "property": "band gap", "method": {"name": "HSE06, without phonons or spin–orbit coupling, but for the values that name the coupling", "program": "dft", "known_error": "In our tests on 80 compounds of Cu or Ag, HSE06 missed the measured gap by 0.35 eV on average, and was usually too narrow."}, "caution": "The crystal's structure or ground state is in some doubt; see the notes after the results.", "structure": {"cell": {"a": 7.68, "c": 11.314}, "sites": [["Ag", "4a", 0.056, 0.0783, 0], ["Ag", "4a", 0.3877, 0.4153, 0.069], ["C", "4a", 0.0928, 0.3782, 0.2362], ["C", "4a", 0.0902, 0.6757, 0.7661], ["C", "4a", 0.1159, 0.3032, 0.5146], ["C", "4a", 0.164, 0.3688, 0.8401], ["C", "4a", 0.2124, 0.551, 0.8016], ["C", "4a", 0.2434, 0.4276, 0.5343], ["O", "4a", 0.1254, 0.3571, 0.9488], ["O", "4a", 0.1307, 0.5339, 0.2562], ["O", "4a", 0.1756, 0.2476, 0.7679], ["O", "4a", 0.1911, 0.2651, 0.1902], ["N", "4a", 0.1363, 0.8422, 0.7512], ["N", "4a", 0.3823, 0.5913, 0.8048], ["H", "4a", -0.0201, 0.3387, 0.5086], ["H", "4a", 0.212, 0.5651, 0.5328]], "relaxed_in": "r²SCAN+rVV10", "starting_structure": "a measured one from the Crystallography Open Database"}, "values": {"band_gap_eV": 2.82, "gap_type": "direct", "valence_top_at": "Γ", "conduction_bottom_at": "Γ", "least_direct_gap_eV": 2.82, "band_gap_with_spin_orbit_eV": 2.79}, "ground_state": {"method": "r²SCAN+rVV10", "program": "dft", "energy_above_hull_meV_per_atom": 264, "band_gap_eV": 1.68, "magnetic_order": "none"}, "notes_on_the_results": {"notes": ["The gap with spin–orbit coupling is HSE06's, less the 0.03 eV that the coupling takes from the gap in r²SCAN on this structure.", "The remaining notes are on the crystal's structure and ground state.", "Its volume ends 5% smaller than in the measured structure from which it began."]}, "run_times": {"this_property": ["HSE06 single point with band energies (64 atoms, 18 k-points, bands at 4 k-points): 49 s on 32 vCPUs (AMD EPYC).", "r²SCAN single point, 2 runs (64 atoms): 10 s (18 k-points) and 19 s (64 k-points) on 16 vCPUs (AMD EPYC).", "r²SCAN single point with band energies, 2 runs (64 atoms, 18 k-points): 9 s (bands at 3 k-points) and 34 s (bands at 32 k-points) on 16 vCPUs (AMD EPYC).", "r²SCAN+SOC single point with band energies (64 atoms, 18 k-points, with a search for the band edges over many further k-points): 4.1 min on 16 vCPUs (AMD EPYC).", "Together these used 1.9 vCPU-hours.", "Of these, the runs added for a study of the band edges with spin–orbit coupling (methods run: r²SCAN, r²SCAN+SOC) used 85 vCPU-minutes.", "A calculation may also rest on runs that weren't added for it."]}}